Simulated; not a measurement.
{"step": "cyclo[CCHCH2CH2CHCHCH2CH]* + O* → cyclo[CCH2CH2CHCCHCH2CH]* + OH*", "face": "Pt(111)", "about": "Part of a network of reactions for the thermal atomic layer deposition of Pt on itself. The slab was cut from the crystal at rev-vdW-DF2's lattice (a = 3.954 Å), and is 6.8 Å thick, with its lowest 50% of atoms held. In rev-vdW-DF2's tests of this slab with Cl, CO and an adatom, a finer k-mesh than the energies' moved an energy of adsorption by up to 0.02 eV (1.5%), a wider cell (where the site was the same) by 0.03 eV (1.7%), and more held layers by 0.04 eV (2.7%), where the percentages are of those energies' mean size.", "method": "Plane-wave PAW DFT in our DFT code. rev-vdW-DF2 made the structures and vibrations, from starts that learned potentials proposed, and r²SCAN+rVV10, optB88-vdW and RPBE are single points on those structures. optB88-vdW is close kin to rev-vdW-DF2, so their agreement shows little, and RPBE has no dispersion, so it binds large fragments too weakly. A star marks what is adsorbed. Each fragment is alone in its cell on a clean face, where a film that grows is crowded and rough. Energies are electronic, with no zero-point energy unless they say so. The slab is Pt76, with its lowest 38 atoms held, in a cell of 1.29 nm² by 25 Å, with a dipole correction. Its k-mesh is 2×2 shifted for structures and 3×3 shifted for energies, which are extrapolated from a Gaussian smearing of 0.2 eV. Each energy had a search for lower electronic states. rev-vdW-DF2's also tested for a magnet, and the other methods have spin only where it found one. Wavenumbers are with the slab held still, so by the reduced mass the stretch of a bond to one of its atoms is too low, by up to about half where that atom is much the lighter. Reactants and products are each at their lowest found, and apart, from runs that aren't among those timed here. Atoms count as bonded within 1.22 times the sum of their covalent radii plus 0.1 Å, and hollows of different stacking aren't told apart.", "search": "The learned potential PET-MAD began 18 scans and 40 guesses with the bonds half made, and refined the lowest, which it also tried at 24 other places. Another learned potential climbed from 32 copies of the lowest tops. DFT tried 2 of the lowest paths, and a lower one may exist. Moves between sites and conformers are taken to be faster than the step. One calculator jumped between all these structures, which is the likely cause of any warning on its trajectory's energy.", "known_errors": ["Against 15 barriers of small molecules on Ru, Rh, Ir and NiAl, derived from measurements (three are those of functionals that match molecular beams, one of them RPBE), the mean absolute error was 0.41 eV (46% of the mean size) in rev-vdW-DF2, 0.50 (55%) in r²SCAN+rVV10, 0.35 (39%) in optB88-vdW and 0.16 (18%) in RPBE. On average rev-vdW-DF2 put the 7 from the gas 0.56 eV (77%) too low, the 5 splittings on the surface 0.29 eV (31%) too low and the 3 recombinations 0.28 eV (22%) too high. In rev-vdW-DF2, 29 differences between them of over 0.2 eV (0.87 on average) were 58% off, and 86% had the right sign. So rev-vdW-DF2 missed our pass mark (0.2 eV and 25%, with differences under 50% off and 85% right in sign). RPBE met it. Trends between faces are barely tested. No measured case had a halogen, a precursor or a large ligand, or was on Mo or a silicide.", "A random 162 steps were searched again on PET-MAD alone, about three times as hard and from another seed. In rev-vdW-DF2 its top was over 0.1 eV lower (about 14% of a typical barrier) in 24, and that much higher in 11. Only 10 of the lower ones were converged saddles that lead to the products, and those were at most 0.5 eV lower.", "As a test of the program alone, VASP made r²SCAN+rVV10 single points on the same structures for 1099 steps of smaller fragments without spin. Its barriers differed from our DFT code's by a mean 0.004 eV (0.6% of their mean size), and by at most 0.03."], "outcome": "The top is a saddle that was converged on DFT's forces, with a negative curvature along its mode. DFT relaxations from its two sides gave the structures before and after it. Those could stop at 0.05 eV/Å, so either may be a shelf and no true minimum.", "top_above_the_reactants_eV": {"rev-vdW-DF2": 1.29, "r²SCAN+rVV10": 1.43, "optB88-vdW": 1.37, "RPBE": 1.38, "range": "0.14 eV, 10% of their mean size (0.14 eV without RPBE)"}, "reaction_energy_eV": {"rev-vdW-DF2": -0.25, "r²SCAN+rVV10": -0.18, "optB88-vdW": -0.18, "RPBE": -0.2, "range": "0.07 eV, 35% of their mean size (0.07 eV without RPBE)", "signs": "agree"}, "rates": {"about": "By transition-state theory, at kT/h over the highest in free energy of the top and the two sides, with no tunnelling, diffusion or count of equivalent paths. Where two fragments meet, a constant is per site, and is to be multiplied by both coverages. The adsorbate's atoms vibrate harmonically on a rigid slab, with imaginary modes and those under 50 cm⁻¹ raised to that, which understates the entropy of what is loosely bound.", "°C": [200, 300, 400], "forward": {"rev-vdW-DF2_zero_point_change_to_the_top_eV": -0.19, "rev-vdW-DF2_prefactor_over_the_top_at_300_°C_per_s": "4.8e+12", "log10_rate_constant_per_s": {"rev-vdW-DF2": [0.9, 3.0, 4.5], "r²SCAN+rVV10": [-0.6, 1.7, 3.4], "optB88-vdW": [0.0, 2.3, 3.9], "RPBE": [-0.2, 2.1, 3.8], "range": [1.5, 1.3, 1.1], "range_without_RPBE": [1.5, 1.3, 1.1]}}, "backward": {"rev-vdW-DF2_zero_point_change_to_the_top_eV": -0.12, "rev-vdW-DF2_prefactor_over_the_top_at_300_°C_per_s": "8.0e+12", "log10_rate_constant_per_s": {"rev-vdW-DF2": [-2.3, 0.4, 2.3], "r²SCAN+rVV10": [-3.0, -0.2, 1.8], "optB88-vdW": [-2.4, 0.3, 2.2], "RPBE": [-2.8, 0.0, 1.9], "range": [0.7, 0.6, 0.5], "range_without_RPBE": [0.7, 0.6, 0.5]}}}, "in_rev-vdW-DF2": {"apart": {"cyclo[CCHCH2CH2CHCHCH2CH]*": "C to 2 Pt; C to 1 Pt (×4)", "O*": "O to 3 Pt", "cyclo[CCH2CH2CHCCHCH2CH]*": "C to 2 Pt (×2); C to 1 Pt (×3)", "OH*": "O to 2 Pt"}, "along_the_path": {"before": {"eV_against_the_top_on_the_structures_mesh": -0.8, "parting_C9–H10_Å": 1.1, "forming_H10–O19_Å": 2.7, "bonded": "C to 2 Pt; C to 1 Pt (×4); O to 3 Pt"}, "top": {"eV_against_the_top_on_the_structures_mesh": 0.0, "parting_C9–H10_Å": 1.39, "forming_H10–O19_Å": 1.28, "bonded": "C to 2 Pt; C to 1 Pt (×4); O to 2 Pt"}, "after": {"eV_against_the_top_on_the_structures_mesh": -1.22, "parting_C9–H10_Å": 2.73, "forming_H10–O19_Å": 0.98, "bonded": "C to 2 Pt (×2); C to 1 Pt (×3); O to 2 Pt"}}, "at_the_top": {"bonds_to_the_slab_Å": {"C1–Pt(s)": [2.06, 2.14], "C2–Pt(s)": [2.1], "C7–Pt(s)": [2.1], "C9–Pt(s)": [2.07], "C17–Pt(s)": [2.25], "O19–Pt(s)": [2.05, 2.08]}, "own_bonds_Å": {"C1–C2": 1.48, "C2–C4": 1.54, "C4–C7": 1.54, "C7–C9": 1.49, "C9–H10": 1.39, "C9–C11": 1.51, "C11–C14": 1.55, "C1–C17": 1.43, "C14–C17": 1.52}, "bader_charge_e": -0.49, "bader_charges_e": {"C1": -0.14, "C2": -0.03, "C4": 0.04, "C7": -0.07, "C9": -0.2, "C11": 0.04, "C14": 0.05, "C17": -0.05, "O19": -0.79}, "work_function_eV": {"clean": 5.95, "with_it": 4.78}, "d_band_centre_of_the_bonded_atoms_when_clean_eV": -2.18, "largest_move_of_a_slab_atom_Å": 0.24, "wavenumbers_cm-1": "1560i 133 156 183 227 234 303 308 310 326 371 379 435 457 471 515 547 609 655 687 761 785 800 815 848 891 897 942 977 988 1005 1077 1117 1153 1176 1185 1193 1202 1256 1277 1282 1316 1325 1334 1361 1394 1396 1444 2875 2880 2891 2910 2950 2953 2957 2959 2993", "structure_Å": "C1 0.00 0.00 1.67; C2 -0.64 1.28 2.04; H3 -1.59 1.11 2.58; C4 0.16 2.42 2.69; H5 0.38 2.14 3.74; H6 -0.53 3.27 2.76; C7 1.43 2.97 2.02; H8 1.58 4.01 2.36; C9 2.75 2.28 1.97; H10 3.72 3.28 1.86; C11 3.11 1.20 2.96; H12 3.37 1.71 3.91; H13 4.03 0.70 2.63; C14 2.05 0.12 3.31; H15 2.60 -0.71 3.79; H16 1.35 0.50 4.06; C17 1.24 -0.49 2.18; H18 1.39 -1.58 2.08; O19 4.41 4.31 1.56; Pt(s) 1.41 0.30 0.08; Pt(s) -0.94 -1.12 0.22; Pt(s) -1.27 1.70 0.07; Pt(s) 1.03 3.33 -0.01; Pt(s) 3.46 1.98 0.04; Pt(s) 3.28 5.09 0.04; Pt(s) 5.83 3.84 0.11"}}, "run_times": ["a search for a fragment's poses with the learned potential PET-MAD (94 atoms): 754 s on 16 vCPUs (AMD EPYC).", "a search for a step's saddles with the learned potential PET-MAD (95 atoms): 2,143 s on 16 vCPUs (Intel Xeon).", "rev-vdW-DF2 search for a saddle and its ends in our DFT code, with the learned potential PET-MAD choosing the steps (95 atoms): 934 s on 16 vCPUs (AMD EPYC).", "rev-vdW-DF2 relaxation of a slab in our DFT code (76 atoms): 85 s on 16 vCPUs (Intel Xeon).", "rev-vdW-DF2 single point on a slab in our DFT code, with a search for lower electronic states, 3 runs (76 to 95 atoms): 26 to 760 s each on 16 vCPUs (AMD EPYC).", "r²SCAN+rVV10 single point on a slab in our DFT code, with a search for lower electronic states, 2 runs (76 to 95 atoms): 201 to 422 s each on 16 vCPUs (AMD EPYC).", "optB88-vdW single point on a slab in our DFT code, with a search for lower electronic states, 2 runs (76 to 95 atoms): 105 to 106 s each on 16 vCPUs (AMD EPYC).", "RPBE single point on a slab in our DFT code, with a search for lower electronic states, 2 runs (76 to 95 atoms): 63 to 88 s each on 16 vCPUs (AMD EPYC, Intel Xeon).", "searches for saddles and their ends with a learned potential, and not DFT (95 atoms): 16 s on one shared H100.", "rev-vdW-DF2 force constants of an adsorbate by finite differences in our DFT code, 4 runs (95 atoms): 792 to 1,407 s each on 16 vCPUs (AMD EPYC, Intel Xeon)."]}